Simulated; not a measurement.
{"formula": "La4SiTeSe2", "space_group": "P2/m", "property": "Bader charges", "method": {"name": "r²SCAN+rVV10, with Bader's analysis of the density", "program": "our DFT code", "known_error": "In our tests on over 100 crystals, our DFT code's and VASP's mean charges of an element differed by 0.01 e in the median, and by about 0.3 e at most, in perchlorates, where our DFT code's match a calculation with all the electrons."}, "notes": ["Sites are numbered by element in the order of the structure's list, and are given only where an element's atoms differ by 0.05 e or more.", "A Bader charge is not an oxidation state: in a salt it's usually smaller, and in an alloy it also counts how the atoms share the space.", "Our own script averages the atoms' charges, and gives any maximum of the density on a bond between two like atoms of a non-metal or metalloid to those atoms.", "Electrons between the atoms, as in an electride, count as an atom's unless the density has a maximum there.", "The values leave out spin–orbit coupling."], "values": {"mean_charges_e": {"La": 1.56, "Si": -1.94, "Te": -1.38, "Se": -1.46}, "charges_of_unlike_sites_e": {"Se1": -1.49, "Se2": -1.42}, "mean_basin_volumes_Å3": {"La": 23.9, "Si": 36.7, "Te": 40.4, "Se": 34.5}}, "structure": {"cell": {"a": 7.571, "b": 4.389, "c": 7.712, "beta": 109.33}, "sites": [["La", "2m", 0.256, 0, 0.7691], ["La", "2n", 0.2462, 0.5, 0.2351], ["Si", "1a", 0, 0, 0], ["Te", "1f", 0, 0.5, 0.5], ["Se", "1e", 0.5, 0.5, 0], ["Se", "1g", 0.5, 0, 0.5]], "relaxed_in": "r²SCAN+rVV10", "starting_structure": "a calculated one from the Alexandria database"}, "ground_state": {"method": "r²SCAN+rVV10", "program": "our DFT code", "energy_above_hull_meV_per_atom": 28, "magnetic_order": "none"}, "run_times": {"this_property": ["Our DFT code, r²SCAN+rVV10 single point with Bader charges (8 atoms, 384 k-points): 20 s on 16 vCPUs (AMD EPYC)."]}}